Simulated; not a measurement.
{"formula": "CePtSn", "space_group": "P-62m", "property": "band gap", "method": {"name": "HSE06, without phonons or spin–orbit coupling", "program": "dft", "known_error": "In our tests HSE06 closed several narrow gaps, of up to 0.3 eV, and an optical one of 0.75 eV. A zero can also be false where the real crystal has a lower symmetry."}, "notes": ["The remaining notes are on the crystal's structure and ground state.", "r²SCAN leaves the 4f electron of trivalent Ce at the Fermi level, which can make an insulator a metal. A partly filled 4f shell has several states in r²SCAN, and a calculation can end in one that is up to 0.1 eV per atom above the lowest.", "r²SCAN can give a metal moments that are too large, or that the real one lacks, and can choose the wrong order."], "caution": "Some of these results are doubtful; see the notes after them.", "values": {"band_gap_eV": 0.0}, "structure": {"cell": {"a": 7.61, "c": 4.169}, "sites": [["Ce", "3f", 0.4138, 0, 0], ["Pt", "1a", 0, 0, 0], ["Pt", "2d", "1/3", "2/3", 0.5], ["Sn", "3g", 0.7496, 0, 0.5]], "relaxed_in": "r²SCAN", "starting_structure": "a calculated one from the Materials Project"}, "ground_state": {"method": "r²SCAN", "program": "dft", "energy_above_hull_meV_per_atom": 0, "band_gap_eV": 0.0, "band_gap_with_spin_orbit_eV": 0.0, "magnetic_order": "ferromagnetic", "kind_of_order_is_decided_in_this_method": false}, "notes_on_the_results": {"notes": ["Neither spin has a gap at the Fermi level in HSE06.", "HSE06's state is the lower of two that were found with the d or f orbitals filled differently, by 14 meV per atom.", "The remaining notes are on the crystal's structure and ground state.", "The magnetic order is undecided, since the lowest states are too close to rank with confidence.", "Spin–orbit coupling takes the ground state's density of states at the Fermi level from 0.32 to 0.39 per eV per atom."]}, "run_times": {"this_property": ["HSE06 single point with band energies (9 atoms, 112 k-points, bands at 9 k-points, spin-polarised): 15 min on 16 vCPUs (AMD EPYC).", "HSE06 single point with band energies (9 atoms, 112 k-points, bands at 9 k-points, spin-polarised): 5.7 min on 32 vCPUs (AMD EPYC).", "PBEsol+U single point, 2 runs (9 atoms, 16 k-points, spin-polarised): 15 to 26 s each on 4 vCPUs (AMD EPYC).", "PBEsol+U search for the lowest filling of the orbitals (9 atoms, 16 k-points, spin-polarised, light settings): 20 s on 4 vCPUs (AMD EPYC).", "Together these used 7.1 vCPU-hours."]}}